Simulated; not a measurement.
{"formula": "Ca2Ag2Sn", "space_group": "P4/mbm", "property": "Bader charges", "method": {"name": "r²SCAN, with Bader's analysis of the density", "program": "our DFT code", "known_error": "In our tests on over 100 crystals, our DFT code's and VASP's mean charges of an element differed by 0.01 e in the median, and by about 0.3 e at most, in perchlorates, where our DFT code's match a calculation with all the electrons."}, "notes": ["A Bader charge is not an oxidation state: in a salt it's usually smaller, and in an alloy it also counts how the atoms share the space.", "Our own script averages the atoms' charges, and gives any maximum of the density on a bond between two like atoms of a non-metal or metalloid to those atoms.", "Electrons between the atoms, as in an electride, count as an atom's unless the density has a maximum there.", "The values leave out spin–orbit coupling."], "caution": "The crystal's structure or ground state is in some doubt; see the notes after the results.", "values": {"mean_charges_e": {"Ca": 1.38, "Ag": -0.95, "Sn": -0.86}, "mean_basin_volumes_Å3": {"Ca": 14.6, "Ag": 28.9, "Sn": 37.4}}, "structure": {"cell": {"a": 7.799, "c": 4.096}, "sites": [["Ca", "4g", 0.1791, 0.6791, 0], ["Ag", "4h", 0.377, 0.877, 0.5], ["Sn", "2b", 0, 0, 0.5]], "relaxed_in": "r²SCAN", "starting_structure": "a calculated one from the Alexandria database"}, "ground_state": {"method": "r²SCAN", "program": "our DFT code", "energy_above_hull_meV_per_atom": 82, "magnetic_order": "none"}, "notes_on_the_results": {"notes": ["The remaining notes are on the crystal's structure and ground state.", "Another structure of this formula, one from OQMD in space group C2/c, lies 75 meV per atom below the crystal."]}, "run_times": {"this_property": ["Our DFT code, r²SCAN single point with Bader charges (10 atoms, 350 k-points): 32 s on 4 vCPUs (Intel Xeon)."]}}